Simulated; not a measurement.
{"formula": "Ag2MnInSe4", "space_group": "I-4", "property": "magnetic moments under pressure", "method": {"name": "r²SCAN+rVV10, from cells of slightly less and more volume with the shape and atoms relaxed, at 0 K", "program": "dft", "known_error": "In our tests of r²SCAN on three strongly magnetic metals, the net moment's fall with pressure was within 12% of the measured one in two of them, but three times too small in YFe₂, and in 29 crystals whose d ln m/d ln V was 1 or more, another meta-GGA found no magnetic order in half, and typically differed by a factor of two in the rest."}, "notes": ["The remaining notes are on the crystal's structure and ground state.", "Without a U, r²SCAN+rVV10 can turn an insulating sulfide or selenide with moments into a metal, as r²SCAN did GaV₄S₈ in our tests, though most such metals had no gap in HSE06 either.", "r²SCAN+rVV10 can give a metal moments that are too large, or that the real one lacks, and can choose the wrong order."], "caution": "The crystal's structure or ground state is in some doubt; see the notes after the results.", "structure": {"cell": {"a": 6.005, "c": 11.556}, "sites": [["Ag", "2a", 0, 0, 0], ["Ag", "2c", 0, 0.5, 0.25], ["Mn", "2b", 0, 0, 0.5], ["In", "2d", 0, 0.5, 0.75], ["Se", "8g", 0.2385, 0.2404, 0.6201]], "relaxed_in": "r²SCAN+rVV10", "starting_structure": "a calculated one from the Alexandria database"}, "values": {"log_moment_slope_with_log_volume": 0.51, "hydrostatic_bulk_modulus_GPa": 55.3}, "ground_state": {"method": "r²SCAN+rVV10", "program": "dft", "energy_above_hull_meV_per_atom": 57, "magnetic_order": "ferromagnetic"}, "notes_on_the_results": {"notes": ["With 2% less and more volume (steps of 0.02 in ln V), and the shape and atoms relaxed, in the same magnetic order, the pressure changes by +1.15 and −1.06 GPa, which is a bulk modulus of 55.3 GPa. Each 1% of volume changes a by 0.26% and c by 0.48%.", "The integral of the spin density's size, which is 0.63 μB per atom, changes by −1.03% when squeezed and by +1.00% when stretched, so d ln m/d ln V is 0.51. The net moment doesn't change.", "The remaining notes are on the crystal's structure and ground state.", "The Mn ions lie on a symmetry axis and, by a rough count from the net moment, may have their d level partly filled. Uniform strains that split it led to no clearly lower state, but no run started from a Jahn–Teller distortion that alternates from ion to ion. So r²SCAN+rVV10 could have missed a gap that needs such a distortion, or an order of the orbitals or charges."]}, "run_times": {"this_property": ["r²SCAN+rVV10 relaxation in a fixed cell, 7 runs (8 atoms, 432 k-points, spin-polarised): from 21 s (1 step) to 36 s (3 steps) on 16 vCPUs (AMD EPYC), summing to 3.5 min."]}}